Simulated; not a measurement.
{"formula": "La10Se19", "space_group": "P4_2/n", "property": "point defect", "of": {"defect": "As on Se's site", "site": ["Se", "8g", 0.0708, 0.6145, 0.7492]}, "method": {"name": "DD-RSH-CAM supercell at one k-point, with the atoms held where r²SCAN+rVV10 left them after a search in PBEsol, and corrected for its size", "program": "VASP 6.6.1, with our DFT code for the band gap and the permittivities, and pydefect 0.10.1 for the correction", "known_error": "Four deep acceptors' levels were 0.4 to 1.2 eV deeper than measured."}, "notes": ["Only the nearest neighbours are listed, so longer bonds may be left out."], "caution": "Some of these results are doubtful; see the notes after them.", "structure": {"origin_choice": 2, "cell": {"a": 9.462, "c": 17.107}, "sites": [["La", "4e", 0.75, 0.25, 0.1153], ["La", "8g", 0.043, 0.1528, 0.3795], ["La", "8g", 0.0543, 0.1482, 0.8964], ["Se", "2a", 0.25, 0.25, 0.25], ["Se", "4e", 0.75, 0.25, 0.4341], ["Se", "8g", 0.028, 0.6786, 0.2504], ["Se", "8g", 0.0486, 0.1522, 0.0736], ["Se", "8g", 0.0525, 0.1488, 0.5631], ["Se", "8g", 0.0708, 0.6145, 0.7492]], "relaxed_in": "r²SCAN+rVV10", "starting_structure": "a calculated one from the Materials Project"}, "values": {"host_band_gap_eV": 1.01}, "ground_state": {"method": "r²SCAN+rVV10", "program": "our DFT code", "energy_above_hull_meV_per_atom": 0, "magnetic_order": "none"}, "notes_on_the_results": {"notes": ["Charges from +1 to −1 were calculated, in a supercell of 58 atoms whose images lie 9.5 Å apart. There, at one mean-value k-point, away from Γ, VASP relaxed eleven defect structures with PBEsol, and then, with r²SCAN+rVV10, the best at each charge that the defect held. A relaxation stops, often at its first step in the second functional, once it is predicted to gain under 4 meV more in the first or 8 meV in the second, and that gain is counted. One that runs out of steps may have up to 50 meV left. The size correction (after Kumagai and Oba) uses a static permittivity of 16 to 29 by axis. Of three sites it is on the one that is lowest at a charge of −1, by 1.11 and 1.61 eV in PBEsol. Its other charges were started only there, and on another site its levels may differ. Of the six sites that Se has, only three were calculated.", "VASP then ran DD-RSH-CAM on two of the defect's structures and on the perfect cell, with the atoms held. Those are the states that were stable in r²SCAN or might become so, and the hybrid hasn't tested any other charge. The valence-band top is the perfect cell's highest level, moved by r²SCAN's step from its k-point to the true top, and the gap of 1.0 eV is DD-RSH-CAM's by our DFT code. DD-RSH-CAM's share of exact exchange falls from 100% at short range to 10% at long range, which is the inverse of the crystal's electronic permittivity, and is half way between at 0.4 Å.", "As the Fermi level rises through the gap, the defect's charge seems to go from +1 to −1. (+1/−1) isn't settled: at a charge of 0, the search for a trapped hole found only one that has at most a quarter of its orbital on any one atom, and whose depth this method can't give. Such a carrier can still be a small polaron that one atom shares with its neighbours. By r²SCAN or r²SCAN+rVV10, with the self-interaction taken out, most that we examined had over two thirds of their orbital on seven atoms. Whatever that state's energy, the charges +1 and −1 cross 0.49 eV above the valence-band top and 0.52 eV below the conduction-band bottom, so the acceptor level is at least that deep. The charge of +1 may not be stable at all, since the state at a charge of 0 may lie lower.", "Counting from the valence-band top, the study from r²SCAN+rVV10's energies, in HSE06's gap of 1.0 eV, has (+1/−1) unsettled at 0.30 eV.", "At a charge of −1, it has 2 Se at 2.47 Å and 1 La at 3.05 Å, where Se had 2 Se at 2.51 to 2.93 Å and 1 La at 3.05 Å. At a charge of +1, it has 2 Se at 2.44 Å, where Se had 2 Se at 2.51 to 2.93 Å and 1 La at 3.05 Å (of which 1 La is now 3.28 Å away and 1 Se is now 3.40 Å away), and lies 0.5 Å off the site.", "Much of the conduction-band bottom lies on La, whose 4f levels r²SCAN+rVV10 misplaces, so the defect's levels are less sure than usual.", "The remaining notes are on the crystal's structure and ground state.", "At its size, the gap in r²SCAN+rVV10 is typically 20 to 40% too narrow, by our tests, and can be under half the real one."]}, "run_times": {"this_property": ["Our DFT code, r²SCAN DFPT permittivity and Born charges with their ground state (58 atoms, 18 k-points, further k-points of its own for the field's response): 5.7 min on 16 vCPUs (AMD EPYC).", "Our DFT code, RPA@r²SCAN dielectric matrix at one q-point with its ground state (58 atoms, 1 k-point, 6,389 empty bands, 100 eV screening cutoff): 19 min on 16 vCPUs (AMD EPYC).", "Our DFT code, DD-RSH-CAM single point (58 atoms, 4 k-points): 12 min on 32 vCPUs (AMD EPYC).", "Our DFT code, DD-RSH-CAM's screened stand-in single point with band energies (58 atoms, 4 k-points, bands at 2 k-points): 42 min on 32 vCPUs (AMD EPYC).", "Our DFT code, r²SCAN single point, 2 runs (58 atoms): 16 s (8 k-points) and 30 s (36 k-points) on 16 vCPUs (AMD EPYC).", "Our DFT code, r²SCAN single point with band energies, 6 runs (58 atoms, 18 k-points): from 30 s (bands at 4 k-points) to 71 s (bands at 25 k-points) on 16 vCPUs, summing to 5.2 min.", "Our DFT code, HSE06 single point with band energies (58 atoms, 4 k-points, bands at 2 k-points): 34 min on 32 vCPUs (AMD EPYC).", "Our DFT code, r²SCAN DFPT Γ-point phonons, permittivity and Born charges with their ground state (58 atoms, 18 k-points, further k-points of its own for the field's response): 15 min on 16 vCPUs (AMD EPYC).", "pydefect, finite-size charge corrections, 22 runs: 2 to 4 s each on 4 vCPUs, summing to 62 s.", "Its runs, timed or not, include those on the perfect crystal, and the semilocal search for the defect's structures."]}}